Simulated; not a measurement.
{"material": "amorphous SiO₂/largely crystalline HfO₂ with an oxide layer of 50% La and 50% Mg", "family": "dipole layers between amorphous silica and largely crystalline hafnia", "design": {"dopant": "La", "codopant": "Mg", "share": 50}, "added_cations_1e14_per_cm2": {"La": 3.63, "Mg": 3.63}, "method": "Learned potentials made this structure. NEP89 quenched the two films, and PET-MAD relaxed them, and then, with every mass set to 25 u, melted the middle of the stack at 5000 K, held it at 3200 K for 4.5 ps, cooled it to 1400 K in 9 ps and then to 100 K, and relaxed it. r²SCAN at 500 eV (PAW, Γ point, dipole correction) then relaxed it for up to 12 steps, towards 0.12 eV/Å. Atoms tagged 0 stayed where the potentials put them, and those tagged 2 moved as one body. The undoped stacks' and crystalline oxides' values were calculated beforehand in the DFT code, with the same PAW files. A threshold shift is the vacuum step of a blank, which is the same stack with a layer of HfO₂, less this stack's.", "check_against_measurements": "This method missed its check: for six elements, differences between mean shifts were 0.32 V off, where 0.25 was allowed and predicting no change gives 0.44. That supports a large change's direction, and not its size. The other quantities are unchecked.", "limits": "There is no silicon channel, gate metal or fixed charge, and the layer was put at the interface by hand. The potentials have no explicit long-range electrostatics. PET-MAD's energies favour large dipoles more than r²SCAN's do, so it probably exaggerates differences between layers. The slab's free faces can set its gap. The melt's height is fixed by an assumed volume for each oxide, which the added thickness mostly repeats.", "note": "This is one small glass. Its step scatters from glass to glass by 0.6 to 1.2 V, depending on the layer, so only the mean of many is a prediction. A state's shares are as the DFT code divides it among the atoms, and another division would give other shares.", "zero_of_the_shifts": "The blank only adds HfO₂ to HfO₂, which should shift nothing, yet its vacuum step lies 0.26 ± 0.05 V from that of the stack with no layer, for an unknown cause. So the zero of these shifts is unsure by about that much, and those from the blank were mostly more negative than the measured ones.", "threshold_shift_of_all_cells_V": {"mean": -0.512, "standard_error": 0.077, "cells": 128, "mean_from_the_stack_with_no_layer": -0.247}, "r2SCAN": {"vacuum_step_hafnia_less_silica_eV": -1.359, "slab_gap_eV": 4.186, "highest_filled_state_shares": {"O": 0.94, "Si": 0.05, "Hf": 0.0, "Mg": 0.01, "La": 0.0}, "lowest_empty_state_shares": {"O": 0.4, "Si": 0.0, "Hf": 0.6, "Mg": 0.0, "La": 0.0}, "threshold_shift_V": -0.19, "largest_force_left_eV_per_angstrom": 0.056, "dopants": {"La": {"effective_coordination_number": 5.17, "oxygen_bond_angstrom": 2.421, "share_of_its_oxygens_on_Si": 0.47, "share_of_its_oxygens_on_Hf": 0.53}, "Mg": {"effective_coordination_number": 3.7, "oxygen_bond_angstrom": 1.965, "share_of_its_oxygens_on_Si": 0.79, "share_of_its_oxygens_on_Hf": 0.29}}, "Si_O_Si_bridges": 40, "oxygens_on_one_Si": 16, "O_O_bonds": 0}, "structure_from_the_learned_potentials": {"cell_angstrom": [10.5, 10.5, 29.0], "elements": "O O Si O O O O O O O Si O O O Si Si O O Si Si O O Si Si O O Si O Si Si O Si Si Si Si Si O Si Si O Si O Si O O O O O Si O O O O O O Si O O O O O O O Si O O Si O O O O O Hf O O Hf O O O O O Hf Hf Hf O Hf O O O O Hf O O O Hf O O Hf Hf O O O O O O O Hf O O O Hf Hf Hf O O O O O O O O Hf O O O Hf Hf Hf O Hf O Hf O O Hf O O O O Hf Hf Hf O O O O Mg Mg O La Mg O O La O O Mg O La La O O", "tags": "010111010010110100001001011111000111000000000101000011110111110111111000211212212211112222212211112211211212211121122121221121121222211211221221111111111111111111", "positions_angstrom": [[8.918, 8.432, 8.416], [9.081, 10.311, 12.761], [9.775, 1.052, 7.182], [7.771, 10.01, 10.073], [9.932, 8.697, 10.77], [5.611, 0.505, 11.1], [4.837, 8.443, 8.014], [7.814, 4.529, 11.433], [6.283, 1.078, 8.63], [0.777, 1.049, 6.595], [7.229, 7.573, 12.45], [5.702, 6.305, 5.586], [0.72, 8.882, 13.024], [5.054, 6.439, 9.954], [7.134, 6.383, 6.458], [10.35, 9.696, 11.962], [3.78, 4.45, 5.331], [2.109, 9.531, 5.47], [1.842, 8.138, 6.312], [5.511, 2.351, 7.984], [1.753, 7.19, 16.127], [2.535, 3.349, 7.285], [4.111, 5.93, 5.982], [8.522, 3.467, 10.51], [6.579, 3.515, 7.762], [8.274, 6.959, 13.49], [0.322, 1.571, 10.037], [3.209, 6.078, 11.978], [7.839, 10.063, 13.761], [8.542, 8.608, 9.964], [4.159, 5.885, 7.606], [8.142, 3.76, 7.484], [2.794, 3.078, 8.854], [7.962, 2.324, 14.776], [3.084, 4.483, 11.514], [2.259, 1.092, 15.311], [8.94, 2.442, 6.883], [2.239, 0.499, 6.168], [9.228, 8.556, 6.826], [8.087, 7.658, 6.056], [5.133, 6.892, 8.449], [8.111, 5.044, 6.459], [3.501, 2.99, 6.02], [4.367, 2.756, 9.053], [4.866, 2.257, 6.51], [0.563, 0.489, 11.229], [2.849, 6.98, 5.663], [4.647, 3.955, 11.737], [3.508, 9.333, 8.344], [3.264, 0.193, 7.45], [6.653, 6.576, 8.0], [2.259, 8.384, 7.881], [7.628, 7.564, 10.858], [2.142, 3.625, 12.484], [3.561, 0.277, 12.398], [4.289, 10.028, 11.198], [0.204, 7.961, 6.368], [2.627, 4.321, 9.929], [7.582, 2.119, 10.605], [5.819, 6.619, 12.667], [6.812, 9.076, 12.964], [7.146, 1.021, 13.995], [8.663, 4.085, 8.995], [6.858, 0.795, 10.093], [3.469, 9.957, 9.818], [10.048, 2.816, 10.838], [4.217, 7.23, 12.472], [1.743, 1.973, 9.407], [9.264, 2.81, 14.015], [9.102, 10.183, 6.573], [2.8, 1.732, 5.238], [9.939, 0.973, 8.802], [10.335, 8.069, 23.336], [5.118, 10.358, 20.072], [3.786, 1.719, 15.2], [6.834, 2.821, 23.338], [1.337, 2.87, 19.579], [1.588, 4.114, 23.71], [3.335, 1.346, 21.948], [8.908, 2.911, 19.266], [10.333, 9.32, 21.752], [3.335, 2.82, 23.336], [3.675, 8.254, 15.858], [1.606, 6.718, 18.078], [10.22, 8.01, 17.806], [10.374, 4.212, 19.68], [8.585, 1.675, 23.762], [3.335, 6.597, 21.95], [6.836, 6.596, 21.95], [8.583, 9.364, 23.71], [8.585, 5.484, 22.237], [8.498, 0.053, 20.092], [10.336, 6.598, 21.946], [1.584, 1.673, 23.76], [8.641, 6.643, 18.263], [5.155, 9.548, 16.014], [3.532, 7.833, 17.915], [10.317, 9.245, 19.564], [3.335, 8.07, 23.337], [5.084, 1.674, 23.762], [1.603, 5.353, 20.124], [5.133, 6.69, 16.151], [10.334, 1.347, 21.95], [3.193, 10.374, 18.084], [5.104, 7.786, 19.843], [5.085, 6.924, 23.762], [5.122, 6.445, 18.26], [6.834, 9.319, 21.754], [10.334, 4.071, 21.756], [1.524, 1.744, 16.571], [6.805, 9.113, 19.66], [8.424, 1.232, 18.238], [6.836, 8.069, 23.337], [10.312, 0.346, 18.246], [8.174, 1.858, 16.33], [5.081, 4.114, 23.711], [8.581, 4.116, 23.712], [1.455, 1.199, 13.93], [6.835, 1.347, 21.95], [3.586, 2.412, 18.591], [8.587, 6.923, 23.762], [5.085, 0.233, 22.237], [3.253, 5.347, 18.108], [1.605, 10.497, 20.148], [3.334, 4.07, 21.752], [3.184, 4.028, 19.61], [6.993, 3.943, 19.568], [1.584, 0.234, 22.235], [5.114, 4.915, 19.945], [5.084, 5.484, 22.238], [5.084, 9.364, 23.71], [8.583, 0.235, 22.237], [6.834, 4.069, 21.754], [6.898, 5.182, 17.985], [3.439, 9.115, 19.63], [1.583, 9.364, 23.708], [1.575, 8.055, 19.593], [7.063, 10.249, 17.934], [3.335, 9.318, 21.753], [10.335, 2.82, 23.338], [1.764, 1.243, 18.469], [1.584, 5.484, 22.238], [1.584, 6.924, 23.762], [3.636, 7.903, 13.827], [6.659, 3.344, 14.692], [8.576, 5.328, 20.065], [6.039, 5.197, 11.003], [2.307, 9.812, 13.45], [8.29, 9.409, 15.165], [6.932, 5.618, 15.039], [6.908, 8.927, 16.472], [8.638, 8.026, 19.8], [6.835, 7.728, 18.032], [5.051, 1.105, 17.284], [4.53, 8.484, 11.512], [2.425, 9.918, 15.413], [0.5, 2.664, 13.065], [10.421, 5.427, 18.082], [10.201, 7.899, 15.196], [4.866, 2.153, 13.201], [6.558, 2.26, 18.711], [8.566, 6.62, 16.207]]}, "structure_after_r2SCAN": {"cell_angstrom": [10.5, 10.5, 29.0], "elements": "O O Si O O O O O O O Si O O O Si Si O O Si Si O O Si Si O O Si O Si Si O Si Si Si Si Si O Si Si O Si O Si O O O O O Si O O O O O O Si O O O O O O O Si O O Si O O O O O Hf O O Hf O O O O O Hf Hf Hf O Hf O O O O Hf O O O Hf O O Hf Hf O O O O O O O Hf O O O Hf Hf Hf O O O O O O O O Hf O O O Hf Hf Hf O Hf O Hf O O Hf O O O O Hf Hf Hf O O O O Mg Mg O La Mg O O La O O Mg O La La O O", "tags": "010111010010110100001001011111000111000000000101000011110111110111111000211212212211112222212211112211211212211121122121221121121222211211221221111111111111111111", "positions_angstrom": [[8.918, 8.432, 8.416], [9.126, 10.403, 12.65], [9.775, 1.052, 7.182], [7.802, 10.016, 10.056], [9.955, 8.682, 10.76], [5.651, 0.531, 11.085], [4.837, 8.443, 8.014], [7.84, 4.533, 11.429], [6.283, 1.078, 8.63], [0.777, 1.049, 6.595], [7.257, 7.614, 12.46], [5.702, 6.305, 5.586], [0.757, 8.944, 13.005], [5.06, 6.456, 9.956], [7.134, 6.383, 6.458], [10.391, 9.72, 11.908], [3.78, 4.45, 5.331], [2.109, 9.531, 5.47], [1.842, 8.138, 6.312], [5.511, 2.351, 7.984], [1.907, 7.368, 16.108], [2.535, 3.349, 7.285], [4.111, 5.93, 5.982], [8.555, 3.473, 10.511], [6.579, 3.515, 7.762], [8.31, 6.997, 13.484], [0.341, 1.571, 10.018], [3.23, 6.156, 11.959], [7.927, 10.15, 13.695], [8.558, 8.606, 9.964], [4.159, 5.885, 7.606], [8.142, 3.76, 7.484], [2.794, 3.078, 8.854], [8.011, 2.43, 14.698], [3.097, 4.561, 11.476], [2.34, 1.223, 15.237], [8.94, 2.442, 6.883], [2.239, 0.499, 6.168], [9.228, 8.556, 6.826], [8.087, 7.658, 6.056], [5.133, 6.892, 8.449], [8.111, 5.044, 6.459], [3.501, 2.99, 6.02], [4.367, 2.756, 9.053], [4.866, 2.257, 6.51], [0.639, 0.466, 11.164], [2.849, 6.98, 5.663], [4.659, 4.029, 11.69], [3.508, 9.333, 8.344], [3.264, 0.193, 7.45], [6.653, 6.576, 8.0], [2.259, 8.384, 7.881], [7.636, 7.578, 10.863], [2.144, 3.737, 12.456], [3.595, 0.334, 12.361], [4.322, 10.071, 11.176], [0.204, 7.961, 6.368], [2.626, 4.348, 9.898], [7.625, 2.119, 10.591], [5.847, 6.676, 12.674], [6.883, 9.132, 12.96], [7.227, 1.107, 13.935], [8.663, 4.085, 8.995], [6.895, 0.803, 10.078], [3.478, 9.974, 9.81], [10.082, 2.816, 10.824], [4.26, 7.294, 12.449], [1.758, 1.972, 9.39], [9.297, 2.935, 13.93], [9.102, 10.183, 6.573], [2.8, 1.732, 5.238], [9.939, 0.973, 8.802], [10.506, 8.35, 23.266], [5.283, 10.634, 20.005], [3.868, 1.842, 15.102], [7.006, 3.102, 23.269], [1.51, 3.14, 19.49], [1.759, 4.396, 23.64], [3.506, 1.627, 21.879], [9.074, 3.197, 19.129], [10.504, 9.602, 21.683], [3.506, 3.101, 23.267], [3.817, 8.431, 15.806], [1.768, 6.96, 18.068], [10.383, 8.247, 17.777], [10.54, 4.462, 19.612], [8.756, 1.957, 23.693], [3.506, 6.878, 21.881], [7.007, 6.877, 21.88], [8.754, 9.646, 23.641], [8.756, 5.765, 22.168], [8.655, 0.334, 20.028], [10.507, 6.88, 21.877], [1.755, 1.955, 23.691], [8.811, 6.899, 18.237], [5.295, 9.733, 15.958], [3.684, 8.081, 17.881], [10.482, 9.514, 19.499], [3.506, 8.351, 23.268], [5.256, 1.955, 23.692], [1.77, 5.626, 20.05], [5.271, 6.886, 16.126], [10.505, 1.628, 21.88], [3.37, 10.639, 18.005], [5.26, 8.055, 19.805], [5.256, 7.205, 23.693], [5.273, 6.695, 18.238], [7.005, 9.601, 21.684], [10.505, 4.352, 21.686], [1.633, 1.933, 16.484], [6.961, 9.374, 19.603], [8.579, 1.474, 18.181], [7.007, 8.35, 23.268], [10.473, 0.609, 18.2], [8.252, 2.013, 16.257], [5.252, 4.396, 23.641], [8.752, 4.397, 23.643], [1.495, 1.284, 13.878], [7.006, 1.628, 21.881], [3.747, 2.688, 18.472], [8.758, 7.205, 23.693], [5.256, 0.515, 22.168], [3.418, 5.589, 18.053], [1.785, 10.78, 20.075], [3.506, 4.351, 21.683], [3.351, 4.274, 19.535], [7.162, 4.187, 19.496], [1.755, 0.515, 22.165], [5.28, 5.185, 19.886], [5.256, 5.765, 22.168], [5.255, 9.645, 23.641], [8.754, 0.516, 22.168], [7.006, 4.35, 21.685], [7.036, 5.398, 17.908], [3.601, 9.395, 19.564], [1.754, 9.646, 23.639], [1.738, 8.334, 19.555], [7.224, 10.475, 17.868], [3.506, 9.6, 21.684], [10.506, 3.101, 23.269], [1.942, 1.503, 18.384], [1.755, 5.766, 22.168], [1.755, 7.205, 23.693], [3.688, 8.01, 13.79], [6.688, 3.425, 14.651], [8.739, 5.591, 20.0], [6.088, 5.243, 10.994], [2.34, 9.899, 13.422], [8.441, 9.539, 15.091], [7.036, 5.705, 15.11], [7.058, 9.126, 16.421], [8.798, 8.303, 19.759], [6.992, 7.954, 18.006], [5.233, 1.359, 17.175], [4.608, 8.534, 11.481], [2.521, 10.056, 15.376], [0.538, 2.756, 13.029], [10.586, 5.673, 18.025], [10.358, 7.994, 15.149], [4.943, 2.231, 13.107], [6.723, 2.495, 18.673], [8.698, 6.817, 16.199]]}, "run_times": ["melt and quench of 2 cells with the learned potential PET-MAD, 64 runs (162 atoms): 2,331 to 4,431 s each on 4 vCPUs (AMD EPYC, Intel Xeon).", "r²SCAN relaxation, 128 runs (162 atoms): 132 to 919 s each on 16 vCPUs (AMD EPYC, Intel Xeon).", "HSE06 single point, 4 runs (162 atoms): 407 to 680 s each on 16 vCPUs (AMD EPYC, Intel Xeon)."]}